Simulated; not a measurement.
{"formula": "Rb2CdGeTe4", "space_group": "I-42m", "property": "band gap", "method": {"name": "HSE06, without phonons or spin–orbit coupling, but for the values that name the coupling", "program": "dft", "known_error": "In our tests on 150 semiconductors to which it gave 1 to 4 eV, HSE06 missed the measured gap by 0.3 eV on average, and was up to about 1 eV too narrow in ionic ones."}, "notes": ["HSE06's band edges were sought on its k-mesh, at points where the ground state's bands lie at or near their edges, and where its own levels pointed to a narrower gap. So a place that symmetry doesn't fix is usually taken from those bands, and is only rough.", "The change that spin–orbit coupling makes to the gap is from HSE06 made self-consistent with it.", "In our tests on 16 gaps under 4 eV, HSE06 with the coupling was 0.2 eV narrower than measured on average, and it can be 1 eV narrower in an ionic crystal.", "Coordinates of k are in the reciprocal axes of the conventional cell."], "structure": {"cell": {"a": 8.752, "c": 7.271}, "sites": [["Rb", "4c", 0, 0.5, 0], ["Cd", "2a", 0, 0, 0], ["Ge", "2b", 0, 0, 0.5], ["Te", "8i", 0.1655, 0.1655, 0.2755]], "relaxed_in": "r²SCAN+rVV10", "starting_structure": "a calculated one, made by putting other elements into a structure from the Materials Project or the Crystallography Open Database and relaxing it with the learned potential PET-OMat"}, "values": {"band_gap_eV": 1.3, "gap_type": "indirect", "valence_top_at": "near k = (0.11, 0.11, 0)", "conduction_bottom_at": "zone-boundary point k = (1, 0, 0)", "least_direct_gap_eV": 1.56, "least_direct_gap_at": "zone-boundary point k = (1, 0, 0)", "band_gap_with_spin_orbit_eV": 1.04, "least_direct_gap_with_spin_orbit_eV": 1.5}, "ground_state": {"method": "r²SCAN+rVV10", "program": "dft", "energy_above_hull_meV_per_atom": 0, "band_gap_eV": 0.85, "band_gap_with_spin_orbit_eV": 0.62, "magnetic_order": "none"}, "run_times": {"this_property": ["HSE06 single point with band energies, 2 runs (8 atoms): 17 s (3×3×3 k-mesh, bands at 2 k-points) and 27 s (63 k-points, bands at 6 k-points) on 16 vCPUs.", "HSE06+SOC single point with band energies (8 atoms, 3×3×3 k-mesh, bands at 2 k-points): 99 s on 16 vCPUs (AMD EPYC).", "Together these used 38 vCPU-minutes."]}}